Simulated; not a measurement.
{"formula": "Ba2Ag4InGa3", "space_group": "P-4m2", "property": "optical response and colour of a metal", "method": {"name": "r²SCAN", "program": "dft", "known_error": "In our tests on 21 metals, its reflectance near 633 nm missed the measured one by 4 percentage points in the median, but by 19 to 28 in copper, TiN and AuAl₂, and in an earlier test by 38 in VN."}, "notes": ["The spectrum is that of independent particles, without local fields or spin–orbit coupling. The free electrons' damping isn't calculated, but taken as 0.1 eV. The transitions between bands are smeared by 0.1 eV, and their lifetimes, which would smooth peaks and dips, are left out.", "A reflectance is a flat surface's at normal incidence, and the colour is that of its mirror reflection in daylight. They and ε are means over polarisations. The film is free-standing and has that mean ε, and the sunlight is AM1.5G. The sphere is far smaller than the wavelength, and a value for a range is a mean over photon energy.", "r²SCAN puts the filled d bands of Ag too high, so any transitions from them begin too low, in a true metal by some tenths of an eV.", "The lowest plasmon is taken as the first energy at which ε₁ rises through zero with an ε₂ under 2, or under 5 if that zero is sharp. The strongest peak of energy loss can lie far higher. Over 8 eV ε₁ often grazes zero, so the plasmon can be many eV wide, and another zero could have counted. Its energy hasn't been tested against measurement."], "values": {"unscreened_plasma_energy_of_free_electrons_eV": 4.3, "least_unscreened_plasma_energy_over_polarisations_eV": 3.2, "polarisation_of_plasmon_and_onset": "across c", "lowest_plasmon_eV": 10.35, "interband_onset_eV": null, "reflectance_percent": {"450 nm": 60, "550 nm": 69, "633 nm": 67, "650 nm": 68}, "permittivity_at_633_nm": {"ε1": -11, "ε2": 15}, "interband_ε2": {"0.5 eV": 68, "0.75 eV": 37, "1 eV": 31, "1.25 eV": 32, "1.5 eV": 27, "2 eV": 15, "3 eV": 5.0, "5 eV": 5.0}, "plasmonic_quality_−ε1/ε2_at_633_nm": 0.75, "colour_CIELAB": {"L*": 86, "a*": -4, "b*": 7, "C*": 8}, "sunlight_absorbed_by_an_opaque_piece_percent": 32, "daylight_through_a_10_nm_film_percent": 32, "width_of_hyperbolic_range_eV": 0.0, "absorption_of_a_small_sphere_in_water_um2_per_um3": {"400 to 700 nm": 29, "700 to 1350 nm": 4.5}, "mean_interband_ε2_from_800_to_2500_nm": 36}, "structure": {"cell": {"a": 4.732, "c": 10.859}, "sites": [["Ba", "2g", 0, 0.5, 0.2441], ["Ag", "1a", 0, 0, 0], ["Ag", "1b", 0.5, 0.5, 0], ["Ag", "2g", 0, 0.5, 0.6402], ["In", "1c", 0.5, 0.5, 0.5], ["Ga", "1d", 0, 0, 0.5], ["Ga", "2g", 0, 0.5, 0.8876]], "relaxed_in": "r²SCAN", "starting_structure": "a calculated one from the Alexandria database"}, "ground_state": {"method": "r²SCAN", "program": "dft", "energy_above_hull_meV_per_atom": 56, "magnetic_order": "none"}, "notes_on_the_results": {"notes": ["The free electrons' plasma energy is 4.30 eV (4.7 across c and 3.2 along c). The plasmon is given for light polarised across c, where the crystal conducts best. With the transitions between bands, the lowest plasmon lies at 10.35 eV, where that polarisation's ε₁ rises through zero and ε₂, with the free electrons' part, is 1.0.", "Up to 8 eV, the mean ε₂ of the transitions between bands has a local peak of 6.4 at 3.9 eV. For light polarised across c, the ε₂ of the transitions between bands is already over 1 at 0.3 eV, the lowest energy that is looked at, so no onset is given. A clear window, in which it stays under 1 just above the plasmon, is looked for only where the plasmon lies under 5 eV.", "The absorption of a small sphere of it in water has no strong, clear peak between 0.5 and 5 eV, but rises to 76 μm² per μm³ by 5 eV. The sphere's plasmon needs ε₁ near −3.5 and a small ε₂.", "From 3.09 eV to 3.94 eV, ε₁ is negative for one polarisation and positive for another. But to count as hyperbolic it has to be larger in size than ε₂ in both, and no such range is 0.05 eV wide. Within that stretch it comes nearest at 3.52 eV, where ε is −2.0 + 5.6i across c and 1.9 + 6.0i along c."]}, "run_times": {"this_property": ["r²SCAN single point with independent-particle optics (10 atoms, 256 k-points, 128-point k-mesh for the optics, 156 bands, k·p interpolation between the k-points): 2.6 min on 4 vCPUs (AMD EPYC)."]}}